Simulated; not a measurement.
{"formula": "Tl2MgHgI6", "space_group": "R3", "property": "orbital make-up of the electronic states", "method": {"name": "r²SCAN+rVV10, with Löwdin's projections of the states", "program": "our DFT code", "known_error": "In our tests on 61 crystals, our DFT code and VASP agreed within 0.05 eV on a centre and 1 point on a share nine times in ten, but another choice of orbitals often changes a share by 10 to 60% of itself, and typically moves a centre by 0.1 eV, or by 0.3 for an early metal's d and 0.7 for a metal's p."}, "notes": ["Our DFT code projects the states on free atoms' orbitals, made orthogonal by Löwdin's method, and our own script averages over energy, so counts and shares are approximate.", "A shell's centre is the mean energy of the middle 80% of its filled states, over all its element's atoms, and its marks are the means around their 10% and 90% points. Its count includes its share of the bonds, so a formally empty shell has one too.", "Energies are from the valence-band top, and states are counted down to −17 eV. A shell may have gaps between its marks, so its centre is a mean and needn't be a level. Weight in a distant band can pull a mark far out, and the centre too.", "The shares of the highest filled and the lowest empty state are means over any states that are degenerate with them. Those within 0.3 eV can differ, since a flatter band nearby can outweigh that state.", "These states are calculated without spin–orbit coupling, which would split Hg 5d, I 5p and Tl 6p.", "The remaining notes are on the crystal's structure and ground state.", "Without spin–orbit coupling, the gap in r²SCAN+rVV10 of a halide of Tl or Pb is typically about 10% too narrow.", "With spin–orbit coupling a gap in r²SCAN+rVV10 is usually too narrow, so it needn't be nearer the real one than the gap without."], "caution": "Some of these results are doubtful; see the notes after them.", "structure": {"cell": {"a": 8.237, "c": 19.998}, "sites": [["Tl", "3a", 0, 0, 0], ["Tl", "3a", 0, 0, 0.4655], ["Mg", "3a", 0, 0, 0.7208], ["Hg", "3a", 0, 0, 0.2702], ["I", "9b", 0.0001, 0.5873, 0.4488], ["I", "9b", 0.0926, 0.3711, 0.2758]], "relaxed_in": "r²SCAN+rVV10", "starting_structure": "a calculated one from the Alexandria database"}, "values": {"filled_shells": {"Tl 6s": {"electrons_per_atom": 2.0, "centre_eV": -3.98, "lower_mark_eV": -5.0, "upper_mark_eV": -0.4}, "Tl 6p": {"electrons_per_atom": 1.0, "centre_eV": null, "lower_mark_eV": null, "upper_mark_eV": -0.8}, "Hg 5d": {"electrons_per_atom": 10.0, "centre_eV": -6.7, "lower_mark_eV": -6.9, "upper_mark_eV": -6.1}, "I 5p": {"electrons_per_atom": 5.4, "centre_eV": -1.57, "lower_mark_eV": -3.6, "upper_mark_eV": -0.4}}, "shares_within_0.3_eV_of_the_valence_band_top_percent": {"I 5p": 84, "Tl 6s": 13, "Tl 6p": 1, "the rest": 1}, "shares_within_0.3_eV_of_the_conduction_band_bottom_percent": {"I 5p": 44, "Tl 6p": 5, "Hg 5d": 1, "Tl 6s": 1, "the rest": 50}, "shares_of_the_highest_filled_state_percent": {"I 5p": 88, "Tl 6s": 9, "Tl 6p": 1, "the rest": 1}, "shares_of_the_lowest_empty_state_percent": {"I 5p": 41, "Tl 6p": 13, "Tl 6s": 1, "Hg 5d": 1, "the rest": 44}}, "ground_state": {"method": "r²SCAN+rVV10", "program": "our DFT code", "energy_above_hull_meV_per_atom": 86, "magnetic_order": "none"}, "notes_on_the_results": {"notes": ["Part of Tl 6p lies far down, among the s bands, which pull its lower mark down to −12.0 eV, and can pull its centre too, which comes out at −3.43 eV, so neither is given as a value.", "The rest of the states lies in shells that aren't named, such as most elements' outer s, or in no orbital, as between the atoms. At the conduction-band bottom it is so large that the named shells are a poor description. Most metals' empty p shells aren't projected on, so their neighbours' counts and shares take in part of that weight.", "The remaining notes are on the crystal's structure and ground state.", "The crystal's relaxation began in space group P1 with 10 atoms in the primitive cell, and ended within 0.03 Å of the higher symmetry of space group R3.", "Started from a learned potential's guess instead, DFT relaxes the crystal into another form, with space group P1 and 41.32 Å³ per atom, which is 26 meV per atom lower, and which the energy above the hull doesn't count."]}, "run_times": {"this_property": ["Our DFT code, r²SCAN+rVV10 single point with density of states (10 atoms, 4×4×4 k-mesh, 9×9×9 k-mesh for the density of states): 3.0 min on 16 vCPUs (Intel Xeon)."]}}